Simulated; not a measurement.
{"formula": "P4O6S4", "space_group": "I-4c2", "property": "orbital make-up of the electronic states", "method": {"name": "r²SCAN+rVV10, with Löwdin's projections of the states", "program": "our DFT code", "known_error": "In our tests on 61 crystals, our DFT code and VASP agreed within 0.05 eV on a centre and 1 point on a share nine times in ten, but another choice of orbitals often changes a share by 10 to 60% of itself, and typically moves a centre by 0.1 eV, or by 0.3 for an early metal's d and 0.7 for a metal's p."}, "notes": ["Our DFT code projects the states on free atoms' orbitals, made orthogonal by Löwdin's method, and our own script averages over energy, so counts and shares are approximate.", "A shell's centre is the mean energy of the middle 80% of its filled states, over all its element's atoms, and its marks are the means around their 10% and 90% points. Its count includes its share of the bonds, so a formally empty shell has one too.", "Energies are from the valence-band top, and states are counted down to −12 eV. A shell may have gaps between its marks, so its centre is a mean and needn't be a level. Weight in a distant band can pull a mark far out, and the centre too.", "The shares of the highest filled and the lowest empty state are means over any states that are degenerate with them. Those within 0.3 eV can differ, since a flatter band nearby can outweigh that state.", "The remaining notes are on the crystal's structure and ground state.", "In a crystal of molecules, the gap in r²SCAN+rVV10 was typically 35 to 45% narrower than by G₀W₀ in our tests."], "caution": "Some of these results are doubtful; see the notes after them.", "values": {"filled_shells": {"P 3p": {"electrons_per_atom": 1.5, "centre_eV": -6.85, "lower_mark_eV": -11.0, "upper_mark_eV": -0.9}, "O 2p": {"electrons_per_atom": 4.8, "centre_eV": -5.57, "lower_mark_eV": -9.8, "upper_mark_eV": -3.4}, "S 3p": {"electrons_per_atom": 4.4, "centre_eV": -1.47, "lower_mark_eV": -4.6, "upper_mark_eV": -0.3}}, "shares_within_0.3_eV_of_the_valence_band_top_percent": {"S 3p": 85, "P 3p": 7, "O 2p": 4, "the rest": 4}, "shares_within_0.3_eV_of_the_conduction_band_bottom_percent": {"P 3p": 32, "S 3p": 25, "O 2p": 1, "the rest": 42}, "shares_of_the_highest_filled_state_percent": {"S 3p": 86, "P 3p": 6, "O 2p": 4, "the rest": 4}, "shares_of_the_lowest_empty_state_percent": {"P 3p": 34, "S 3p": 23, "O 2p": 1, "the rest": 42}}, "structure": {"cell": {"a": 8.863, "c": 13.517}, "sites": [["P", "16i", 0.0498, 0.1535, 0.0749], ["O", "8f", 0, 0, 0.1312], ["O", "16i", 0.089, 0.1779, 0.499], ["S", "16i", 0.1015, 0.318, 0.1543]], "relaxed_in": "r²SCAN+rVV10", "starting_structure": "a measured one from the Crystallography Open Database"}, "ground_state": {"method": "r²SCAN+rVV10", "program": "our DFT code", "energy_above_hull_meV_per_atom": 29, "magnetic_order": "none"}, "notes_on_the_results": {"notes": ["What a shell has below the lowest energy that is counted, as in the 2s bands of N, O and F, is left out, so its count can be short. That limit may run through a band here, so the marks and centres of P 3p may depend on it.", "The rest of the states lies in shells that aren't named, such as most elements' outer s, or in no orbital, as between the atoms. At the conduction-band bottom it is so large that the named shells are a poor description.", "The remaining notes are on the crystal's structure and ground state.", "Its volume ends 6% smaller than in the measured structure from which it began. The calculation leaves out thermal and zero-point expansion."]}, "run_times": {"this_property": ["Our DFT code, r²SCAN+rVV10 single point with density of states (28 atoms, 4×4×4 k-mesh, 8×8×8 k-mesh for the density of states): 47 s on 16 vCPUs (AMD EPYC)."]}}